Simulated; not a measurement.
{"formula": "CsRbTl2Br4", "space_group": "P2/m", "property": "relaxed structure and formation energy", "method": {"name": "r²SCAN+rVV10", "program": "our DFT code"}, "notes": ["A learned potential took the relaxation's first steps, and DFT finished it. No distortion of lower symmetry was looked for, except any that an order of spins or orbitals brings, so the crystal may be unstable against one.", "The values with spin–orbit coupling rest on a further run, with no atom moved. All the others leave it out. In our tests on six compounds, our DFT code and VASP differed by 0.01 eV per atom on average in the coupling's effect on the formation energy.", "The hull is built from a list of measured and predicted phases of these elements, in the same method. Most of those were relaxed by a learned potential and then loosely by DFT, which in a few left the potential's cell as it was.", "Without spin–orbit coupling, which lowers free atoms of Tl, Pb, Bi and Po, the cohesive energy is too high.", "A label such as Tl1 counts that element's sites, in the structure's order.", "The formation energy is relative to bcc Cs, bcc Rb, hcp Tl and solid Br₂.", "Our list of phases has no other structure of this formula, so none was compared.", "Without spin–orbit coupling, the gap in r²SCAN+rVV10 of a halide of Tl or Pb is typically about 10% too narrow.", "With spin–orbit coupling a gap in r²SCAN+rVV10 is usually too narrow, so it needn't be nearer the real one than the gap without."], "values": {"formation_energy_eV_per_atom": -1.449, "energy_above_hull_meV_per_atom": 40, "cohesive_energy_eV_per_atom": 2.98, "band_gap_eV": 3.37, "gap_is_direct": false, "least_direct_gap_eV": 3.46, "density_g_per_cm3": 4.95, "volume_Å3_per_atom": 39.67, "magnetic_order": "none", "formation_energy_with_spin_orbit_eV_per_atom": -1.404, "band_gap_with_spin_orbit_eV": 3.15, "least_direct_gap_with_spin_orbit_eV": 3.24, "dimensions_of_bonding": 3, "is_polar": false, "nearest_neighbours_Å": {"Tl–Br": 3.31, "Rb–Br": 3.45, "Cs–Br": 3.51}, "neighbours": {"Cs": "6 Br (2 at 3.51 and 4 at 3.52 Å) [CsBr₆ octahedron, angles 87 to 93°]", "Rb": "6 Br at 3.45 Å [RbBr₆ octahedron, angles 87 to 93°]", "Tl1": "6 Br at 3.38 Å [TlBr₆ octahedron, angles 86 to 94°]", "Tl2": "6 Br at 3.31 Å [TlBr₆ octahedron, angles 86 to 94°]", "Br1": "3 Tl (1 at 3.31 and 2 at 3.38 Å), 2 Rb at 3.45 Å and 1 Cs at 3.51 Å", "Br2": "3 Tl (2 at 3.31 and 1 at 3.38 Å), 1 Rb at 3.45 Å and 2 Cs at 3.52 Å"}, "lowest_mixture_of_other_formulas": [{"formula": "TlBr", "space_group": "Pm-3m", "share_of_atoms": 0.5, "formation_energy_eV_per_atom": -0.954, "structure_is_from": "the Materials Project"}, {"formula": "CsBr", "space_group": "Pm-3m", "share_of_atoms": 0.25, "formation_energy_eV_per_atom": -2.06, "structure_is_from": "the Materials Project"}, {"formula": "RbBr", "space_group": "Pm-3m", "share_of_atoms": 0.25, "formation_energy_eV_per_atom": -1.985, "structure_is_from": "the Materials Project"}], "energy_above_that_mixture_meV_per_atom": 40}, "structure": {"cell": {"a": 8.328, "b": 4.825, "c": 8.38, "beta": 109.5}, "sites": [["Cs", "1a", 0, 0, 0], ["Rb", "1f", 0, 0.5, 0.5], ["Tl", "1e", 0.5, 0.5, 0], ["Tl", "1g", 0.5, 0, 0.5], ["Br", "2m", 0.2628, 0, 0.7476], ["Br", "2n", 0.2685, 0.5, 0.263]], "relaxed_in": "r²SCAN+rVV10", "before_relaxation": {"source": "a calculated one from the Alexandria database", "space_group": "P2/m", "cell": {"a": 8.523, "b": 4.947, "c": 8.552, "beta": 109.63}, "sites": [["Cs", "1a", 0, 0, 0], ["Rb", "1f", 0, 0.5, 0.5], ["Tl", "1e", 0.5, 0.5, 0], ["Tl", "1g", 0.5, 0, 0.5], ["Br", "2m", 0.2615, 0, 0.7472], ["Br", "2n", 0.2678, 0.5, 0.2626]]}}, "notes_on_the_results": {"notes": ["Through its 6 Br, each Tl shares edges with 6 Tl. That count leaves out Cs and Rb.", "The RbBr in the mixture lies 3 meV per atom below its usual form, which is in space group Fm-3m (COD 9009737).", "No moments survive from a start with parallel spins.", "The band gap is indirect, from the zone-boundary point k = (0, 0.5, 0.5) to the zone-boundary point k = (0.5, 0, 0). The least direct gap lies at the zone-boundary point k = (0.5, 0, 0). Here k is in the reciprocal axes of the conventional cell."], "on_the_method": {"known_error": "On compounds with a large volume per atom in our tests, it missed measured formation enthalpies by 0.06 eV per atom and volumes by 1.7% on average. Its competing phases and elements may have used any of our builds. Put on one zero, their energies agreed within 0.13 meV per atom in nine of ten, but about one magnetic run in fifty ended in another state."}}, "run_times": {"relaxation_and_ground_state": ["The learned potential PET-MAD, first guess at the structure, which DFT may not use (8 atoms): 10 s on 4 vCPUs (AMD EPYC).", "Our DFT code, r²SCAN+rVV10 single point, 2 runs (8 atoms): 9 s (16 k-points) and 15 s (32 k-points, spin-polarised) on 4 vCPUs (Intel Xeon).", "Our DFT code, r²SCAN+rVV10 relaxation (8 atoms, 32 k-points, 5 steps): 12 s on 4 vCPUs (Intel Xeon).", "Our DFT code, r²SCAN+rVV10 relaxation (8 atoms, 120 k-points, 3 steps): 19 s on 16 vCPUs (Intel Xeon).", "Our DFT code, r²SCAN+rVV10 single point with band energies, 2 runs (8 atoms, 32 k-points): 8 s (bands at 96 k-points) and 9 s (bands at 62 k-points) on 16 vCPUs (Intel Xeon).", "Our DFT code, r²SCAN+rVV10+SOC single point with band energies, 2 runs (8 atoms, 16 k-points): 8 s (bands at 13 k-points) and 13 s (with a search for the band edges over many further k-points) on 16 vCPUs (Intel Xeon).", "Together these used 18 vCPU-minutes."]}}